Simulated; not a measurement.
{"formula": "La3Zn2In2", "space_group": "C2/m", "property": "plasma frequency and Fermi velocity", "method": {"name": "r²SCAN", "program": "The DFT code and BoltzTraP2 26.3.1", "known_error": "In our tests on 28 metals, its plasma frequencies missed the measured ones by 13% in the median and were mostly too high, most of all in the magnets Fe and FeSn, at 1.7 and 2.6 times the measured."}, "notes": ["BoltzTraP2 interpolated the bands from 765 irreducible k-points. The sums over the Fermi surface are at 300 K, without spin–orbit coupling. The plasma frequency is Drude's, unscreened. All electrons are taken to have one mean free path λ, which isn't calculated. Correlations that make electrons heavier are left out.", "These are the figures of the magnetic order that is given, and can change much with that order."], "caution": "The crystal's structure or ground state is in some doubt; see the notes after the results.", "values": {"plasma_frequency_eV": 2.77, "rms_fermi_velocity_1e5_m_per_s": 3.13, "resistivity_times_mean_free_path_1e-16_ohm_m2": 22.0, "lowest_plasma_frequency_eV": 2.14, "highest_plasma_frequency_eV": 3.55, "resistivity_times_mean_free_path_along_best_axis_1e-16_ohm_m2": 14.8, "resistivity_times_mean_free_path_along_worst_axis_1e-16_ohm_m2": 31.3, "spin_polarisation_of_current_percent": 0}, "structure": {"cell": {"a": 12.472, "b": 4.027, "c": 8.677, "beta": 113.71}, "sites": [["La", "2a", 0, 0, 0], ["La", "4i", 0.1979, 0, 0.6572], ["Zn", "4i", 0.3138, 0, 0.0579], ["In", "4i", 0.4713, 0, 0.6601]], "relaxed_in": "r²SCAN", "starting_structure": "a calculated one from the Alexandria database"}, "ground_state": {"method": "r²SCAN", "program": "dft", "energy_above_hull_meV_per_atom": 61, "magnetic_order": "ferromagnetic", "kind_of_order_is_decided_in_this_method": false}, "notes_on_the_results": {"notes": ["The plasma frequency is 3.55 eV along b, 2.40 at 5° from a and 2.14 at 5° from the normal to the ab plane, with a root mean square of 2.77.", "The resistivity times λ is 14.8 × 10⁻¹⁶ Ω m² along b, 27.4 at 15° from a and 31.3 at 15° from the normal to the ab plane, with a harmonic mean of 22.0.", "The mean plasma frequency is 1.95 eV for the majority spin and 1.96 eV for the minority spin, which add in squares. In these sums the two spins have 0.41 and 0.45 states per eV and atom, with root-mean-square velocities of 3.19 and 3.06 × 10⁵ m/s. With one relaxation time, the current's spin polarisation is 0%.", "The remaining notes are on the crystal's structure and ground state.", "Started from a learned potential's guess instead, DFT relaxes the crystal into another form, with space group C2/m and 28.24 Å³ per atom, which is 9 meV per atom lower, and which the energy above the hull doesn't count.", "The magnetic order is undecided, since a rougher run with opposed spins, which are slight within the atomic spheres, ended near or below parallel spins and wasn't followed up. DFT often gives a metal weak moments that the real one lacks, so this one's may not be real."]}, "run_times": {"this_property": ["r²SCAN single point with band energies, 5 runs (7 atoms, 480 k-points, spin-polarised): from 31 s (bands at 125 k-points) to 61 s (bands at 765 k-points) on 16 vCPUs (AMD EPYC), summing to 3.8 min.", "BoltzTraP2, band interpolation and Boltzmann transport, 3 runs (7 atoms, 12 bands): from 4 s (125 irreducible k-points) to 7 s (765 irreducible k-points) on 4 vCPUs (AMD EPYC), summing to 15 s.", "Together these used 61 vCPU-minutes."]}}